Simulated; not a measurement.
{"material": "amorphous Ga₄₀Sn₃₃In₂₇ oxide", "nominal_atomic_percent": {"Ga": 15.01, "In": 10.13, "O": 62.48, "Sn": 12.38}, "how_its_cells_were_made": "The learned potential PET-MAD-S 1.6 cooled 6 melts of about 98 atoms (starting temperature 3500 to 4100 K) at 76 to 90 K/ps, with its pressure corrected to DFT's, to 45% of their starting temperature, and then to 300 K in a few ps. VASP, in r²SCAN+rVV10 without spin, then relaxed each glass's atoms and volume at 0 K. Springs kept the hot anions from pairing. So fast a quench leaves more disorder than a real glass has, and the composition may really crystallise or unmix.", "cells": 6, "density": {"method": "The volume that VASP's r²SCAN+rVV10 gave after the learned potential's quench.", "known_error": "It was 4% from the measured density (root mean square) in 45 oxide glasses and dense films.", "g_per_cm3": 6.2}, "thermal_conductivity": {"method": "Calculated by the harmonic theory of Allen and Feldman, in r²SCAN+rVV10 without spin, by our plane-wave PAW DFT code. That relaxed each cell's atoms again at its volume, to 0.003 eV/Å, and found its force constants by perturbation theory, at 500 eV and Γ. They were interpolated to 4×4×4 wavevectors, with the long-ranged forces of the Born charges. A mode's diffusivity sums its couplings to the others by the heat flux, and we gave that sum's delta function a Gaussian's standard deviation of 1 to 1.1 meV, which is four spacings of the lower half of the modes. The modes have Bose–Einstein statistics, and the structure is frozen at every temperature. Anharmonicity, the long free paths of sound waves, any electrons' heat and a film's interfaces are left out.", "known_error": "It usually reads low, and it failed its check on films. For about 55 bulk oxide glasses at room temperature, it gave a median 0.8 of the measured value, and 0.65 to 1.1 for eight in ten. About a quarter of those were measured as diffusivities, which we multiplied by our own heat capacities. For 19 oxide and nitride films the median was 0.8 too, but that range was 0.5 to 1.6, and it predicted the changes between one laboratory's films no better than assuming none. In–Zn and In–Ga–Zn oxides read 0.45 to 0.75, and no oxide of Hf or Zr could be checked. Other temperatures are nearly unchecked, and the cold values can be much lower still, as Si₃N₄'s was at 100 K.", "numerical_tests": "In tests on three to fourteen oxide cells each, other k-points, a higher cutoff or HSE06 moved the value at 300 K by under 2%. Twice the atoms moved Al₂O₃'s by 2%, and SiO₂'s by −1 ± 8%. VASP's force constants, with our own sum, agreed within 3% in two cells.", "cautions": ["Some of these results are doubtful; see the notes after them."], "at_300_k_w_per_m_k": 0.835, "its_standard_error_over_the_cells": 0.02, "by_cell_at_300_k_w_per_m_k": {"1": 0.839, "2": 0.828, "3": 0.776, "4": 0.837, "5": 0.831, "6": 0.9}, "thermal_diffusivity_at_300_k_mm2_per_s": 0.333, "by_temperature_w_per_m_k": {"100 K": 0.456, "150 K": 0.608, "200 K": 0.712, "250 K": 0.784, "300 K": 0.835, "400 K": 0.898, "500 K": 0.932, "600 K": 0.953}, "notes_on_the_results": {"cautions": ["In cell 6, some interpolated modes away from Γ are imaginary, and are left out."]}}, "minimum_thermal_conductivity": {"method": "Cahill and Pohl's formula, for comparison, with the speeds of sound from Voigt's averages of VASP's r²SCAN+rVV10 elastic constants. For those a learned potential proposed how the ions follow a strain.", "known_error": "For about 75 oxides and nitrides, the value at 300 K was a median 1.0 times the measured one, and 0.7 to 1.6 for eight in ten. Such cells' Young's moduli average about a fifth under the measured ones, so the speeds are probably a tenth low.", "longitudinal_and_transverse_speeds_km_per_s": [5.36, 2.77], "at_300_k_w_per_m_k": 0.99, "at_high_temperature_w_per_m_k": 1.1}, "thermodynamics": {"method": "Our harmonic sums over the same r²SCAN+rVV10 modes of our DFT code, at constant volume.", "known_error": "They weren't checked against measurements. They leave out anharmonicity, expansion, the glass transition and the configurational entropy.", "heat_capacity_j_per_g_k": {"100 K": 0.172, "150 K": 0.255, "200 K": 0.32, "250 K": 0.368, "300 K": 0.404, "400 K": 0.45, "500 K": 0.476, "600 K": 0.492}, "vibrational_entropy_at_300_k_j_per_k_and_mole_of_atoms": 20.1, "zero_point_energy_mev_per_atom": 67.5}, "vibrations": {"method": "Our sums over the same harmonic r²SCAN+rVV10 modes and Allen–Feldman diffusivities of our DFT code, with the cells pooled. A participation ratio is 1 where all atoms share a mode's energy equally.", "known_error": "They weren't checked against measurements. In four cells of various glasses, VASP's wavenumbers agreed within about 5 cm⁻¹ (root mean square). So small a cell describes the lowest band poorly, and overstates a localised mode's participation ratio.", "columns": ["per cent of the modes", "their mean diffusivity in mm²/s", "per cent of the conductivity at 300 K", "their mean participation ratio at Γ", "per cent of the infrared intensity at Γ, by the Born charges of every cell"], "by_wavenumber_per_cm": {"0 to 50": [1.4, 0.975, 5.4, 0.14, 0.1], "50 to 100": [7.5, 0.521, 15.2, 0.26, 1.1], "100 to 150": [10.5, 0.444, 18.0, 0.32, 1.8], "150 to 200": [9.8, 0.405, 14.8, 0.39, 3.9], "200 to 250": [9.4, 0.345, 11.6, 0.4, 6.8], "250 to 300": [8.6, 0.281, 8.3, 0.41, 7.9], "300 to 350": [7.0, 0.23, 5.2, 0.37, 7.7], "350 to 400": [5.4, 0.189, 3.1, 0.26, 8.6], "400 to 450": [5.0, 0.215, 3.0, 0.23, 10.8], "450 to 500": [5.5, 0.237, 3.4, 0.24, 12.6], "500 to 550": [6.0, 0.254, 3.7, 0.25, 11.9], "550 to 600": [5.8, 0.245, 3.1, 0.24, 9.3], "600 to 650": [5.0, 0.232, 2.3, 0.21, 6.6], "650 to 700": [4.8, 0.19, 1.6, 0.18, 4.8], "700 to 750": [4.5, 0.144, 1.0, 0.13, 3.4], "750 to 800": [2.4, 0.067, 0.2, 0.07, 1.7], "800 to 850": [1.2, 0.026, 0.0, 0.04, 0.8], "850 to 900": [0.1, 0.001, 0.0, 0.02, 0.1], "900 to 950": [0.1, 0.011, 0.0, 0.01, 0.2]}}, "dielectric_response": {"method": "Perturbation theory in r²SCAN+rVV10 by our DFT code, on a shifted 2×2×2 mesh, with the ions' part from the harmonic modes at Γ. One soft mode can dominate that part in a cell, so these are medians over every cell.", "known_error": "These weren't themselves checked against measurements. In 356 oxide cells both constants were a median 2% above those of a method in VASP, whose static constant erred by about 25% against measured oxides. That one was 1.6 to 1.8 times too high for five of nine films with much La or Zr, and only 0.4 to 0.6 of the four highest measured constants, those of Nb₂O₅, SrTa₂O₆, LaLuO₃ and a bismuth borate.", "electronic_dielectric_constant": 4.06, "static_dielectric_constant": 13.6, "mean_born_charges_e": {"Ga": 3.06, "In": 3.32, "O": -2.07, "Sn": 4.03}}, "run_times": ["r²SCAN+rVV10 relaxation, perturbation theory with a field and Allen–Feldman sums in our DFT code, 6 runs (96 to 101 atoms): 432 to 745 s each on 16 vCPUs (AMD EPYC)."]}